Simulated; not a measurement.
{"formula": "TlMnVBr6", "space_group": "C2", "property": "magnetic ground state among collinear orders", "method": {"name": "r²SCAN+U+rVV10 (U = 1.7 eV on Mn and 1 eV on V)", "program": "dft", "known_error": "On oxides and halides with a U in our tests, it told rightly whether a magnet has a net moment or is an antiferromagnet in 158 of 184, missed measured ordered moments by 0.3 μB on average, and gave an order to 10 of 11 that really have none. Its competing phases and elements may have used any of our builds. Put on one zero, their energies agreed within 0.13 meV per atom in nine of ten, but about one magnetic run in fifty ended in another state."}, "notes": ["The moments are spins alone, and a site's is that within a sphere whose radius is about 0.4 of its atom's shortest bond.", "The values with spin–orbit coupling rest on a further run, with no atom moved and the spins started along c. All the others leave it out.", "In our tests on five chlorides and bromides, the gap in r²SCAN with a U was up to 1.5 eV too narrow.", "With a U, an order of the d orbitals can distort a crystal far more than it really does."], "caution": "Some of these results are doubtful; see the notes after them.", "values": {"magnetic_order": "ferromagnetic", "kind_of_order_is_decided_in_this_method": false, "net_moment_μB_per_formula_unit": 7.0, "magnetisation_T": 0.29, "site_moments_μB": {"Mn": 4.54, "V": 1.87}, "with_spin_orbit": {"sizes_of_spin_moments_μB": {"Mn": 4.54, "V": 1.87}, "net_spin_moment_μB_per_formula_unit": 7.0}, "without_it_on_the_same_k_points": {"sizes_of_spin_moments_μB": {"Mn": 4.54, "V": 1.87}, "net_spin_moment_μB_per_formula_unit": 7.0}, "list_of_orders": [{"order": "parallel spins", "energy_meV_per_magnetic_atom": 0}, {"order": "spins opposed in none of the Mn–V pairs at 3.92 Å, none at 3.95 Å and all of the Mn–Mn pairs at 7.00 Å", "energy_meV_per_magnetic_atom": 0.1}, {"order": "spins opposed in half of the Mn–V pairs at 3.92 Å, none at 3.95 Å and all of the Mn–Mn pairs at 7.00 Å", "energy_meV_per_magnetic_atom": 2.1}, {"order": "spins opposed in all of the Mn–V pairs at 3.92 Å, none at 3.95 Å and none of the Mn–Mn pairs at 7.00 Å", "energy_meV_per_magnetic_atom": 4.6}, {"order": "Mn opposed to V (spins opposed in all of the Mn–V pairs at 3.92 Å, all at 3.95 Å and none of the Mn–Mn pairs at 7.00 Å)", "energy_meV_per_magnetic_atom": 7.9}]}, "structure": {"cell": {"a": 6.808, "b": 11.772, "c": 7.001, "beta": 90.7}, "sites": [["Tl", "2a", 0, 0, 0], ["Mn", "2b", 0, 0.3319, 0.5], ["V", "2b", 0, 0.6676, 0.5], ["Br", "4c", 0.1222, 0.5058, 0.7166], ["Br", "4c", 0.1775, 0.8084, 0.715], ["Br", "4c", 0.1962, 0.1814, 0.7136]], "relaxed_in": "r²SCAN+U+rVV10 (U = 1.7 eV on Mn and 1 eV on V)", "starting_structure": "a calculated one from the Alexandria database"}, "ground_state": {"method": "r²SCAN+U+rVV10", "program": "dft", "energy_above_hull_meV_per_atom": 43}, "notes_on_the_results": {"notes": ["By their coarse meshes of k-points, the list's energies can be several meV off.", "The crystal's relaxation began in space group P312 with 9 atoms in the primitive cell, and didn't keep that symmetry.", "The magnetic order is undecided, since the lowest states are too close to rank with confidence. One of them has opposed spins and no net moment, and the values are for another.", "This is the lowest state found from 13 collinear starts. The list's distances and energies, per Mn or V atom, are from rougher runs with fewer k-points, on the structure relaxed from parallel spins. With the full k-points, and relaxed only where that promised a gain, the best other state lies 0.1 meV per Mn or V atom higher. The gap depends on the order: in r²SCAN+U+rVV10 and on the same k-points, another state, with opposed spins and no net moment, has a gap that is 0.25 eV wider. The list leaves out further states, from +2.4 up.", "The electrons with a U may settle in several states, and this is the lowest that a search found in this cell. The orbitals with a U have less symmetry than the starting structure, and the atoms were free to follow. A run that starts from free atoms' orbitals, with high parallel spins, ends instead in a metal. That lies 35 meV per atom above the lowest state that a search of the orbitals finds, with both on a starting guess that a learned potential had relaxed and DFT hadn't."]}}